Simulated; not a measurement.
{"film": "amorphous In–Ga–Zn oxide (In:Ga:Zn = 2:1:2)", "defect": "two H in an oxygen vacancy", "method": "Plane-wave PAW DFT in VASP 6.6.1, with the potentials In_d, Ga_d_GW, Zn, O and H, at 450 eV, in a periodic amorphous cell of about 72 metal atoms, made self-consistent at the one k-point (¼, ¼, ¼). Each run begins with a rough one in PBEsol, which in a charged cell gives a BRMIX warning, as it starts from neutral atoms. Every run is a single point at a structure that r²SCAN relaxed in our DFT code, in a cell that a learned potential had quenched. A defect's structure is a minimum from a search about one site. It needn't be the lowest there, nor its charge the stable one. The cell has one defect for about 100 O, and a uniform background cancels any charge. Its O are matched to the perfect film's by the least movement, which also names any vacant site, and a distance from the defect is from the nearest of that site and its H. r²SCAN and LAK are meta-GGAs, and HSE06 is a screened hybrid. A quadrupole coupling, as NMR sees it, is C_Q = eQV_zz/h, where V_zz is the largest principal value in size of the electric field gradient at the nucleus, with the atoms at rest and no spin. η is that tensor's asymmetry, from 0 to 1, and near 1 the sign of C_Q means little. Q is 2.85783 for ²H, −25.58 for ¹⁷O, 772 for ¹¹⁵In, 107 for ⁷¹Ga and 122 for ⁶⁷Zn, in mb (Pyykkö, Mol. Phys. 116, 1328, 2018), the last good to 8%. The cores are frozen, so their polarisation is left out. The atoms described are any H, any hydroxyl's O, the nearest metal to any H on metal and, where electrons are trapped, the nearby metal or pair of metals whose spheres gain most s electrons in r²SCAN. Beside an H, those must also match the metals that hold the electrons in our DFT code. If that leaves no O or no metal, the most changed one is added, which is that within 4 Å whose 1s level the defect moves most, up or down. In, Ga and Zn count as bonded to O within 2.65, 2.35 and 2.5 Å, and to H within 2.45, 2.2 and 2.25, and H to O within 1.3.", "film's_making": "The film is modelled by 7 cubic, periodic and stoichiometric cells of 161 atoms, with no surface and no hydrogen of their own. A learned potential cooled each from a melt, at 10 K/ps from 1,900 to 700 K, at no pressure. 1 more of this film's cells was dropped for beginning to crystallise. r²SCAN relaxed the cells to zero pressure, though a cube keeps a shear stress of about 1 GPa, and aged them: it put a vacancy (neutral, and +2) or a proton at each O, or a hydride beside each metal atom, relaxed, undid that and relaxed again, and kept any form that was over 0.04 eV lower with no O–O or metal–metal bond. A wider search can still find lower ones. A sputtered or ALD film isn't made so, and its structure may differ.", "known_errors": "Against PySCF's r²SCAN with all electrons in 11 small molecules, the gradients at In, Ga and Zn were on average 10 to 12% too small with the usual potentials, and 2 to 4% with semicore ones, which free the next s and p shells. With either they were about 4% too small at O, and 3% too large at H. In four cells of amorphous InGaZnO₄, semicore potentials raised In's by 10%, Ga's by 9% and Zn's by 4%. No value here is corrected for that. In five defects' cells with the usual potentials, a cutoff of 600 eV or four k-points moved an element's in r²SCAN by under 1% on average. No larger cell was tried, and no second code has repeated a film.", "lab_check": "Against seven measured couplings of Zn, Ga and O in crystalline oxides and hydroxides, r²SCAN's median miss was 20%, which misses our bar of 15%, LAK's 20% and HSE06's 18%. r²SCAN's were 20 to 26% too small at three Ga, 43% at the one Zn, and up to 17% too large at three O. With semicore potentials, which we tried afterwards, its median miss was 18%. We found none at In or H, or in a film.", "series": "Quadrupole couplings: pairs of H in oxygen vacancies in amorphous In–Ga–Zn oxide (In:Ga:Zn = 2:1:2)", "cell": {"name": "cell 2, site 93", "atoms_with_no_defect": "In28 Ga14 Zn28 O91", "side_Å": 12.71, "film's_density_g/cm³": 6.03}, "charge": "0", "hydrogen_is": "two H on metals", "metals_about_the_vacant_site_in_the_perfect_film": "In2GaZn", "atoms_within_4_Å_of_the_defect_or_described_below,_by_their_numbers_in_this_cell,_xyz_in_Å": "the vacant site: -0.32 -0.03 -0.27; H 160: 0.00 0.00 0.00; H 161: -0.40 -0.61 -2.52; Zn 44: 1.55 0.29 -0.20; Ga 28: -0.48 -1.96 -1.52; Zn 59: 0.69 0.53 -3.15; In 24: -1.54 -0.69 1.38; O 128: -2.01 -1.48 -0.51; O 113: 1.41 -2.32 -2.07; In 6: -1.51 2.25 -0.67; O 74: -1.20 -3.24 -2.80; O 149: -0.61 0.71 2.68; O 109: -2.80 0.96 0.69; O 147: -0.60 1.44 -4.49; O 118: 2.42 -0.17 1.51; O 93: 0.20 2.25 -2.09; O 132: -2.69 1.21 -2.12; O 102: 2.53 0.17 -1.96; O 83: -0.01 3.04 0.68; In 18: 0.67 -3.47 -3.79; O 122: 0.00 -3.33 -0.19; O 89: 1.90 0.27 -4.76; O 139: 2.75 1.99 -0.25; O 98: -0.30 -2.06 2.72; In 13: -3.66 -0.27 -1.04; In 17: -2.70 1.50 -4.20; O 159: 0.12 -2.31 -5.60; O 144: -2.93 -0.54 -5.06; Zn 61: 0.18 2.58 2.59; In 3: 0.84 -0.54 3.61; Ga 36: 1.81 2.94 -1.55; In 11: 3.38 -1.59 -2.72", "about_this_form": ["The film doesn't go back once this defect is undone, so its changes include a lasting rearrangement."], "nuclei": [{"nucleus": "²H of atom 160", "is": "an H on metal", "neighbours_(and_how_many_O_each_metal_has)": "Zn at 1.59 Å (3 O), In at 2.18 Å (5 O); nearest O at 2.54 and 2.83 Å", "C_Q_MHz": {"r²SCAN": 0.07, "LAK": 0.072, "HSE06": 0.071}, "η": {"r²SCAN": 0.03, "LAK": 0.04, "HSE06": 0.04}}, {"nucleus": "²H of atom 161", "is": "an H on metal", "neighbours_(and_how_many_O_each_metal_has)": "Ga at 1.69 Å (4 O), Zn at 1.69 Å (4 O); nearest O at 2.53 and 2.72 Å", "C_Q_MHz": {"r²SCAN": 0.081, "LAK": 0.083, "HSE06": 0.084}, "η": {"r²SCAN": 0.14, "LAK": 0.13, "HSE06": 0.13}}, {"nucleus": "¹⁷O of atom 74", "is": "the most changed O within 4 Å", "neighbours_(and_how_many_O_each_metal_has)": "Ga at 1.95 Å (4 O), Zn at 2.08 Å (4 O), In at 2.12 Å (6 O), In at 2.27 Å (6 O)", "from_the_defect_Å": 2.77, "in_the_perfect_film": "Zn at 2.01 Å (4 O), In at 2.08 Å (6 O), In at 2.17 Å (6 O), Ga at 2.20 Å (5 O)", "moved_from_there_Å": 0.18, "in_the_perfect_film_in_r²SCAN": {"C_Q_MHz": 1.8, "η": 0.63}, "C_Q_MHz": {"r²SCAN": -2.93, "LAK": -2.8, "HSE06": -2.95}, "η": {"r²SCAN": 0.92, "LAK": 0.9, "HSE06": 0.96}}, {"nucleus": "⁶⁷Zn of atom 44", "is": "the nearest metal to an H on metal", "neighbours": "O at 1.98, 2.02 and 2.08 Å; H at 1.59 Å; nearest metal Ga at 2.78 Å", "from_the_defect_Å": 1.59, "in_the_perfect_film": "O at 1.88, 1.99, 2.00 and 2.12 Å; nearest metal Ga at 2.82 Å", "moved_from_there_Å": 0.06, "in_the_perfect_film_in_r²SCAN": {"C_Q_MHz": 30.8, "η": 0.57}, "C_Q_MHz": {"r²SCAN": 30.5, "LAK": 31.1, "HSE06": 31.1}, "η": {"r²SCAN": 0.5, "LAK": 0.5, "HSE06": 0.52}}, {"nucleus": "⁷¹Ga of atom 28", "is": "the nearest metal to an H on metal", "neighbours": "O at 1.89, 1.95, 1.96 and 2.00 Å; H at 1.69 Å; nearest metal In at 2.96 Å", "from_the_defect_Å": 1.69, "in_the_perfect_film": "O at 1.83, 1.85, 1.88, 2.07 and 2.20 Å; nearest metal In at 3.03 Å", "moved_from_there_Å": 0.44, "in_the_perfect_film_in_r²SCAN": {"C_Q_MHz": -31.1, "η": 0.58}, "C_Q_MHz": {"r²SCAN": 20.8, "LAK": 21.1, "HSE06": 21.2}, "η": {"r²SCAN": 0.12, "LAK": 0.12, "HSE06": 0.14}}], "other_atoms_within_4_Å": {"columns": "the atom (and its neighbours), its distance from the defect in Å, C_Q in MHz in the perfect film in r²SCAN, the same here in r²SCAN, LAK and HSE06, and η here in r²SCAN", "rows": ["Zn 59 (4 O and 1 H, was 4 O) 1.69 18.3 9.8 10.0 9.9 0.69", "In 24 (5 O and 1 H, was 6 O) 2.16 129 -221 -220 -235 0.86", "O 128 (In2Ga, was In2GaZn) 2.23 2.77 5.01 4.75 5.23 0.21", "O 113 (In3Ga, was InGaZn) 2.53 5.01 -3.04 -2.93 -3.11 0.51", "In 6 (5 O, was 6 O) 2.60 202 162 159 171 0.87", "O 149 (In3Zn) 2.83 2.90 3.09 2.95 3.20 0.40", "O 109 (In3Ga) 2.84 -1.17 1.37 1.34 1.40 0.81", "O 147 (In2Zn2) 2.85 -1.90 -1.41 -1.27 -1.59 0.75", "O 118 (InGaZn, was In2GaZn) 2.86 -1.97 -2.22 -2.18 -2.28 0.49", "O 93 (InGaZn2) 2.95 -1.37 -2.13 -2.03 -2.25 0.07", "O 132 (In3) 2.96 4.92 5.69 5.14 6.01 0.13", "O 102 (InGaZn2, was InGaZn) 3.08 2.93 3.32 3.18 3.40 0.56", "O 83 (InGaZn) 3.11 4.06 4.47 4.21 4.67 0.79", "In 18 (6 O) 3.31 267 -139 -137 -146 0.85", "O 122 (In3Ga, was In2Ga) 3.31 5.21 4.54 4.31 4.70 0.57", "O 89 (In3Zn) 3.33 -2.29 -1.93 -1.81 -2.05 0.97", "O 139 (InGa2Zn) 3.40 -3.36 -3.43 -3.28 -3.58 0.68", "O 98 (In4) 3.43 -0.91 -0.87 -0.78 -0.94 0.27", "In 13 (5 O) 3.43 264 307 301 325 0.48", "In 17 (6 O) 3.54 -130 112 111 118 0.16", "O 159 (In2Zn2) 3.56 -1.92 -1.02 -0.93 -1.08 0.75", "O 144 (In2Zn2) 3.59 1.91 2.05 1.92 2.07 0.62", "Zn 61 (5 O) 3.66 14.5 20.4 20.9 20.7 0.46", "In 3 (5 O, was 6 O) 3.75 -301 -338 -334 -356 0.83", "Ga 36 (4 O) 3.78 10.0 9.6 9.6 9.8 0.93", "In 11 (6 O, was 5 O) 3.90 -243 201 199 211 0.86"]}, "run_times": ["r²SCAN ground state, with core levels and field gradients, in VASP, 2 runs (161 to 162 atoms): 639 to 666 s each on 16 vCPUs (AMD EPYC).", "LAK ground state, with core levels and field gradients, in VASP (162 atoms): 785 s on 16 vCPUs (AMD EPYC).", "HSE06 ground state, with core levels and field gradients, in VASP (162 atoms): 3,262 s on 16 vCPUs (Intel Xeon)."]}